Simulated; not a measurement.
{"formula": "NaLiTlSb", "space_group": "F-43m", "property": "Mössbauer parameters", "of": {"nucleus": "121Sb"}, "method": {"name": "r²SCAN", "program": "dft", "known_error": "In our tests its isomer shifts missed 16 measured ones by 0.5 mm/s on average, and its quadrupole couplings missed 83 measured ones of various elements, three of them Sb's, by 10% in the median."}, "notes": ["The parameters are for atoms at rest. Velocities are for the γ ray of 37.13 keV.", "The isomer shift is against InSb, from the density at the nucleus by a straight line that is fitted to the measured shifts of 16 sites. In our tests that line put InSb itself at +0.47 mm/s, and not at zero. How well it ranks similar crystals hasn't been tested.", "The values leave out spin–orbit coupling.", "The remaining notes are on the crystal's structure and ground state.", "The ground state's two gaps alone don't show whether spin–orbit coupling has inverted the bands.", "With spin–orbit coupling a gap in r²SCAN is usually too narrow, unless the bands are inverted, so it needn't be nearer the real one than the gap without."], "caution": "The crystal's structure or ground state is in some doubt; see the notes after the results.", "structure": {"cell": {"a": 7.31}, "sites": [["Na", "4a", 0, 0, 0], ["Li", "4b", 0.5, 0.5, 0.5], ["Tl", "4c", 0.25, 0.25, 0.25], ["Sb", "4d", 0.75, 0.75, 0.75]], "relaxed_in": "r²SCAN", "starting_structure": "a calculated one from the Alexandria database"}, "values": {"sites": {"Sb": {"isomer_shift_mm_per_s": 0.09, "quadrupole_coupling_mm_per_s": 0}}}, "ground_state": {"method": "r²SCAN", "program": "dft", "energy_above_hull_meV_per_atom": 41, "magnetic_order": "none"}, "notes_on_the_results": {"notes": ["By Löwdin's projections, Sb's valence shell holds 1.69 s and 4.07 p electrons. These counts move charge from anions to cations, so they compare only between sites with like neighbours, and to about 0.03 electron. In a few test crystals an s electron was worth about −19 mm/s of shift, and a p electron +1.", "The remaining notes are on the crystal's structure and ground state.", "Without spin–orbit coupling, a narrow gap in r²SCAN of a compound of Sb, Te, Hg or Tl can be too wide as well as too narrow."]}, "run_times": {"this_property": ["r²SCAN single point with electric field gradients (4 atoms, 7×7×7 k-mesh): 8 s on 4 vCPUs (Intel Xeon).", "r²SCAN single point (4 atoms, 7×7×7 k-mesh): 5 s on 4 vCPUs (Intel Xeon).", "Together these used 52 vCPU-seconds."]}}